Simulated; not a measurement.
{"step": "Si2H6* → SiH3SiH2* + H*", "covered_by": "Cl*, 6 in the cell, or 5.9 a nm²", "face": "Ru(0001)", "about": "Part of a network of reactions for the thermal atomic layer deposition of Ru on itself. The slab was cut from the crystal at rev-vdW-DF2's lattice (a = 2.711, c = 4.276 Å), and is 6.4 Å thick, with its lowest 50% of atoms held. In rev-vdW-DF2's tests of this slab with Cl, CO and an adatom, a finer k-mesh than the energies' moved an energy of adsorption by up to 0.01 eV (0.5%), a wider cell (where the site was the same) by 0.01 eV (0.6%), and more held layers by 0.07 eV (3.3%), where the percentages are of those energies' mean size.", "method": "Plane-wave PAW DFT in our DFT code. rev-vdW-DF2 made the structures and vibrations, from starts that learned potentials proposed, and r²SCAN+rVV10, optB88-vdW and RPBE are single points on those structures. optB88-vdW is close kin to rev-vdW-DF2, so their agreement shows little. RPBE has no dispersion, so it binds large fragments too weakly, to the slab and to each other. A star marks what is adsorbed. Energies are electronic, with no zero-point energy unless they say so. PET-MAD ran with D3 dispersion. The slab is Ru64, with its lowest 32 atoms held, in a cell of 1.02 nm² by 22.5 Å, with a dipole correction. Its k-mesh is 2×2 shifted for structures and 3×3 shifted for energies, which are extrapolated from a Gaussian smearing of 0.2 eV. Each energy had a search for lower electronic states. rev-vdW-DF2's also tested for a magnet, and the other methods have spin only where it found one. In a bond or a structure the slab's atoms are marked (s) and the layer's (l), and z is from the slab's highest atom under the layer alone. Atoms count as bonded within 1.22 times the sum of their covalent radii plus 0.1 Å, and hollows of different stacking aren't told apart. Wavenumbers are with the slab held still, so by the reduced mass the stretch of a bond to one of its atoms is too low, by up to about half where that atom is much the lighter. The layer is held still too, so the stretch of a heavy atom's bond to one of its light atoms can be several times too low. The layer's copies are spectators, and whatever the equation names is added to them. Every structure has that same count, which stay whole on the slab but are arranged anew, and its energy is taken against the layer alone, as its own search arranged it, which needn't be the lowest way. What is added can squeeze the spectators into the rest of a small cell, which can cost more than on a wide face at this coverage. Only a metal atom that is added, bare or in a complex, may bond to spectators, and not if one of its ligands is their like. Any other bond to one counts as another species, and so as another step. Whether such a layer would form, or last at a process's temperature, isn't tested here. Each reactant and product is at its lowest found, in a cell of its own with the whole layer. But Si2H6* was sought by landing the free molecule, so a lower form may lie behind a barrier. A path may pass through such a form, and the values still count from the given one.", "the_layer_alone_in_rev-vdW-DF2": {"copies_by_their_bonds": {"Cl to 3 Ru": 4, "Cl to 2 Ru": 2}}, "search": "The learned potential PET-MAD began 18 scans and 40 guesses with the bonds half made, tried tops in 48 further arrangements of the spectators, and refined the lowest. DFT tried 3 of its lowest paths, and a lower one may exist. Moves between sites, of the spectators too, are taken to be faster than the step.", "known_errors": ["Against 15 barriers of small molecules on Ru, Rh, Ir and NiAl, derived from measurements (three are those of functionals that match molecular beams, one of them RPBE), the mean absolute error was 0.41 eV (46% of the mean size) in rev-vdW-DF2, 0.50 (55%) in r²SCAN+rVV10, 0.35 (39%) in optB88-vdW and 0.16 (18%) in RPBE. On average rev-vdW-DF2 put the 7 from the gas 0.56 eV (77%) too low, the 5 splittings on the surface 0.29 eV (31%) too low and the 3 recombinations 0.28 eV (22%) too high. In rev-vdW-DF2, 29 differences between them of over 0.2 eV (0.87 on average) were 58% off, and 86% had the right sign. So rev-vdW-DF2 missed our pass mark (0.2 eV and 25%, with differences under 50% off and 85% right in sign). RPBE met it. Trends between faces are barely tested. No measured case had a halogen, a precursor or a large ligand, or was on Mo or a silicide.", "That check is of clean faces. Among spectators only two values were checked, water's binding among O on Ru and CO's barrier to burning among O on Rh (with 0.44 of a layer, against the measured 0.5), and the mean absolute error was 0.18 eV (20% of the mean size) in rev-vdW-DF2, 0.33 (37%) in r²SCAN+rVV10, 0.18 (21%) in optB88-vdW and 0.27 (30%) in RPBE. These are too few for a pass.", "A lower arrangement may exist. A fragment that is no step's reactant has seldom had such a start.", "Of 161 random states and tops on covered faces, a search twice as long from another seed found one lower by over 0.1 eV for 29 (18%), by 1.12 eV at most, and only a higher one for 25. It found one for 1 of the 2 that had none.", "In 14 random cases with no spin in the narrower cells, VASP's r²SCAN+rVV10 gave the saddles' heights over their two ends within 0.008 eV of this program's on average (1.0% of their mean size), and 0.04 eV at worst."], "outcome": "The top is a saddle that was converged on DFT's forces, with a negative curvature along its mode. DFT relaxations from its two sides gave the structures before and after it. Those could stop at 0.05 eV/Å, so either may be a shelf and no true minimum.", "top_above_the_reactants_eV": {"covered": {"rev-vdW-DF2": 0.03, "r²SCAN+rVV10": 0.06, "optB88-vdW": 0.04, "RPBE": 0.06, "range": "0.03 eV, of values near zero (0.03 eV without RPBE)"}}, "top_above_the_free_molecule_eV": {"covered": {"rev-vdW-DF2": -2.73, "r²SCAN+rVV10": -3.1, "optB88-vdW": -2.5, "RPBE": -1.19, "range": "1.91 eV, 80% of their mean size (0.60 eV without RPBE)", "signs": "agree"}}, "top_above_the_products_eV": {"covered": {"rev-vdW-DF2": 0.59, "r²SCAN+rVV10": 0.72, "optB88-vdW": 0.47, "RPBE": 0.57, "range": "0.25 eV, 43% of their mean size (0.25 eV without RPBE)"}}, "entrance": "PET-MAD pressed the molecule through the layer onto the slab and lifted it off in several ways, and DFT relaxed only the highest point of the lowest one or two, with the height of its centre held and springs that keep its bonds from stretching far, which can raise it. A point whose layer then moved by over 0.8 Å is passed over, so the easiest way in may be lower. It lay 4.9 Å from the slab, and at -0.15 eV against the free molecule in rev-vdW-DF2. So no clear barrier over the gas was seen, but the potential may hide one further in.", "rates": {"about": "By transition-state theory, at kT/h over the highest in free energy of the top and the two sides, with no tunnelling, diffusion or count of equivalent paths. Where two fragments meet, a constant is per site, and is to be multiplied by both coverages. The adsorbate's atoms vibrate harmonically on a rigid slab, with imaginary modes and those under 50 cm⁻¹ raised to that, which understates the entropy of what is loosely bound. They leave out the layer's own vibrations and the entropy of its arrangements.", "°C": [200, 300, 400], "forward": {"rev-vdW-DF2_zero_point_change_to_the_top_eV": -0.04, "rev-vdW-DF2_prefactor_over_the_top_at_300_°C_per_s": "1.1e+13", "log10_rate_constant_per_s": {"rev-vdW-DF2": [13.0, 13.1, 13.1], "r²SCAN+rVV10": [12.8, 12.9, 13.0], "optB88-vdW": [13.0, 13.1, 13.1], "RPBE": [12.8, 12.9, 13.0], "range": [0.2, 0.2, 0.1], "range_without_RPBE": [0.2, 0.2, 0.1]}}, "backward": {"rev-vdW-DF2_zero_point_change_to_the_top_eV": 0.02, "rev-vdW-DF2_prefactor_over_the_top_at_300_°C_per_s": "1.7e+13", "log10_rate_constant_per_s": {"rev-vdW-DF2": [6.6, 7.8, 8.7], "r²SCAN+rVV10": [5.3, 6.8, 7.8], "optB88-vdW": [7.9, 8.9, 9.6], "RPBE": [6.9, 8.0, 8.8], "range": [2.6, 2.1, 1.8], "range_without_RPBE": [2.6, 2.1, 1.8]}}, "from_the_gas": {"about": "Of an ideal gas that is trapped at every collision, and then either leaves or takes this step, on 15 sites a nm². It assumes a free way to where the path begins, which may be a ready hole in the layer, so the real chance may be orders of magnitude lower.", "collisions_per_site_and_s_at_10_Pa": [10000.0, 9300.0, 8600.0], "log10_chance_per_collision_if_the_way_in_is_free": {"rev-vdW-DF2": [0.0, 0.0, 0.0], "r²SCAN+rVV10": [0.0, 0.0, 0.0], "optB88-vdW": [0.0, 0.0, 0.0], "RPBE": [0.0, 0.0, 0.0], "range": [0.0, 0.0, 0.0], "range_without_RPBE": [0.0, 0.0, 0.0]}}}, "in_rev-vdW-DF2": {"apart": {"Si2H6*": "Si to 2 Ru; H to 1 Ru (×3); Si to 3 Ru", "H*": "H to 3 Ru", "SiH3SiH2*": "Si to 3 Ru (×2); H to 1 Ru (×3)"}, "along_the_path": {"before": {"eV_against_the_top_on_the_structures_mesh": -0.03, "parting_Si5–H7_Å": 1.82, "bonded": "Si to 2 Ru; H to 1 Ru (×3); Si to 3 Ru"}, "top": {"eV_against_the_top_on_the_structures_mesh": 0.0, "parting_Si5–H7_Å": 2.42, "bonded": "Si to 2 Ru; H to 1 Ru (×3); Si to 3 Ru"}, "after": {"eV_against_the_top_on_the_structures_mesh": -0.03, "parting_Si5–H7_Å": 3.01, "bonded": "Si to 2 Ru; H to 1 Ru (×2); Si to 3 Ru; H to 2 Ru"}}, "at_the_top": {"bonds_to_the_slab_Å": {"Si1–Ru(s)": [2.39, 2.57], "H3–Ru(s)": [1.74], "Si5–Ru(s)": [2.34, 2.38, 2.39], "H7–Ru(s)": [1.65], "H8–Ru(s)": [1.7]}, "own_bonds_Å": {"Si1–H2": 1.49, "Si1–H3": 1.67, "Si1–H4": 1.5, "Si1–Si5": 2.85, "Si5–H6": 1.49, "Si5–H8": 1.76}, "bader_charge_e": 0.6, "bader_charges_e": {"Si1": 1.91, "H2": -0.62, "H3": -0.44, "H4": -0.63, "Si5": 1.46, "H6": -0.6, "H7": -0.14, "H8": -0.34}, "work_function_eV": {"the_layer_alone": 5.26, "with_it": 5.55}, "wavenumbers_cm-1": "238i 164 190 228 247 286 304 376 413 452 511 551 598 648 677 946 952 1264 1521 1703 1834 2116 2150 2166", "to_the_nearest_spectators_Å": ["H3–Cl(l) 2.57", "H7–Cl(l) 3.25", "Si1–Cl(l) 3.45"], "structure_Å": "Si1 0.00 0.00 2.13; H2 0.04 -1.17 3.05; H3 -1.63 0.04 1.73; H4 0.01 1.20 3.03; Si5 2.69 0.86 1.77; H6 2.71 0.94 3.26; H7 2.37 3.24 1.48; H8 4.13 -0.16 1.69; Ru(s) -1.44 0.02 0.00; Ru(s) 1.24 0.01 0.08; Ru(s) 4.01 -0.01 0.00; Ru(s) 2.62 2.45 0.06; Cl(l) -4.12 0.04 2.36; Cl(l) 0.64 5.95 2.03; Cl(l) -1.44 -3.13 1.91"}}, "doubts": ["Some of these results are doubtful; see the notes after them."], "notes_on_the_results": {"doubts": ["On PET-MAD 21 of 56 starts of Si2H6* broke up, so it may split where it reaches the slab, as most of those starts put it in a ready hole in the layer. Its state is only the lowest that stayed whole.", "In rev-vdW-DF2 1 of 2 starts of SiH3SiH2* on the clean face didn't stay as they were. The lowest of those became SiH2SiH2* + H*, 0.40 eV below the given state, which may be short-lived."]}, "run_times": ["a search for a fragment's layers with the learned potential PET-MAD (77 atoms): 969 s on 16 vCPUs (AMD EPYC).", "anneals by molecular dynamics, and relaxations with a learned potential, and not DFT (70 atoms): 92 s on one shared H100.", "relaxations with a learned potential, and not DFT (70 atoms): 1 s on one shared H100.", "rev-vdW-DF2 relaxation of a slab in our DFT code, 4 runs (70 atoms): 33 to 39 s each on 16 vCPUs (AMD EPYC).", "rev-vdW-DF2 single point on a slab in our DFT code, with a search for lower electronic states, 3 runs (70 to 78 atoms): 41 to 464 s each on 16 vCPUs (AMD EPYC, Intel Xeon).", "a search for a fragment's poses with the learned potential PET-MAD (72 atoms): 152 s on 16 vCPUs (AMD EPYC).", "a search for a fragment's poses among spectators with the learned potential PET-MAD (78 atoms): 370 s on 16 vCPUs (AMD EPYC).", "a search for a step's saddles with the learned potential PET-MAD (78 atoms): 1,002 s on 16 vCPUs (AMD EPYC).", "rev-vdW-DF2 search for a saddle and its ends in our DFT code, with the learned potential PET-MAD choosing the steps (78 atoms): 709 s on 16 vCPUs (AMD EPYC).", "r²SCAN+rVV10 single point on a slab in our DFT code, with a search for lower electronic states, 2 runs (70 to 78 atoms): 159 to 283 s each on 16 vCPUs (Intel Xeon).", "optB88-vdW single point on a slab in our DFT code, with a search for lower electronic states, 2 runs (70 to 78 atoms): 43 to 115 s each on 16 vCPUs (AMD EPYC, Intel Xeon).", "RPBE single point on a slab in our DFT code, with a search for lower electronic states, 2 runs (70 to 78 atoms): 26 to 51 s each on 16 vCPUs (AMD EPYC).", "rev-vdW-DF2 force constants of an adsorbate by finite differences in our DFT code, 2 runs (78 atoms): 249 to 421 s each on 16 vCPUs (AMD EPYC)."]}